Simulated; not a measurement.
{"formula": "KAc(CN2)2", "space_group": "I422", "property": "relaxed structure and formation energy", "method": {"name": "r²SCAN", "program": "dft", "known_error": "On compounds other than oxides and halides in our tests, it missed measured formation enthalpies by 0.06 eV per atom and volumes by 1.6% on average."}, "notes": ["A learned potential took the relaxation's first steps, and DFT finished it. No distortion of lower symmetry was looked for, except any that an order of spins or orbitals brings, so the crystal may be unstable against one.", "The values with spin–orbit coupling rest on a further run, with no atom moved. All the others leave it out.", "The hull is built from a list of measured and predicted phases of these elements, in the same method. Most of those were relaxed by a learned potential and then loosely by DFT, which in a few left the potential's cell as it was.", "The formation energy is relative to bcc K, fcc Ac, graphite and N₂ molecules.", "Our list of phases has no other structure of this formula, so none was compared.", "Actinium has no stable isotope, so this crystal is radioactive.", "The gap in r²SCAN is typically 20 to 30% too narrow, by our tests."], "values": {"formation_energy_eV_per_atom": -0.816, "energy_above_hull_meV_per_atom": 9, "cohesive_energy_eV_per_atom": 5.66, "band_gap_eV": 3.79, "gap_is_direct": false, "least_direct_gap_eV": 3.82, "density_g_per_cm3": 4.92, "volume_Å3_per_atom": 14.6, "magnetic_order": "none", "formation_energy_with_spin_orbit_eV_per_atom": -0.813, "band_gap_with_spin_orbit_eV": 3.76, "least_direct_gap_with_spin_orbit_eV": 3.82, "dimensions_of_bonding": 3, "is_polar": false, "nearest_neighbours_Å": {"C–N": 1.23, "Ac–N": 2.81, "K–N": 2.81}, "neighbours": {"K": "8 N at 2.81 Å [KN₈ square antiprism]", "Ac": "8 N at 2.81 Å [AcN₈ square antiprism]", "C": "2 N at 1.23 Å (180° apart)", "N": "1 C at 1.23 Å, 2 K at 2.81 Å and 2 Ac at 2.81 Å"}, "shortest_distances_of_other_pairs_Å": {"K–Ac": 3.38}, "lowest_mixture_of_other_formulas": [{"formula": "Ac2(CN2)3", "space_group": "C2/m", "share_of_atoms": 0.688, "formation_energy_eV_per_atom": -0.928, "structure_is_by_analogy": true}, {"formula": "K2CN2", "space_group": "C2/m", "share_of_atoms": 0.312, "formation_energy_eV_per_atom": -0.598, "structure_is_from": "the Materials Project"}], "energy_above_that_mixture_meV_per_atom": 9}, "structure": {"cell": {"a": 5.878, "c": 6.761}, "sites": [["K", "2a", 0, 0, 0], ["Ac", "2b", 0, 0, 0.5], ["C", "4d", 0, 0.5, 0.25], ["N", "8j", 0.148, 0.648, 0.25]], "relaxed_in": "r²SCAN", "before_relaxation": {"source": "a calculated one from the Alexandria database", "space_group": "I422", "cell": {"a": 5.905, "c": 6.839}, "sites": [["K", "2a", 0, 0, 0], ["Ac", "2b", 0, 0, 0.5], ["C", "4d", 0, 0.5, 0.25], ["N", "8j", 0.1484, 0.6484, 0.25]]}}, "notes_on_the_results": {"notes": ["Through its 8 N, Ac shares corners with 8 Ac. That count leaves out K and C.", "No moments survive from a start with parallel spins.", "The band gap is indirect, from the zone-boundary point k = (0, 0, 1) to the zone-boundary point k = (0.5, 0.5, 0). The least direct gap lies at the zone-boundary point k = (0, 0, 1). Here k is in the reciprocal axes of the conventional cell."]}, "run_times": {"relaxation_and_ground_state": ["The learned potential PET-MAD, first guess at the structure, which DFT may not use (8 atoms): 9 s on 4 vCPUs (AMD EPYC).", "r²SCAN single point, 3 runs (8 atoms): from 3 s (75 k-points) to 16 s (72 k-points, spin-polarised) on 4 vCPUs (Intel Xeon), summing to 31 s.", "r²SCAN relaxation (8 atoms, 72 k-points, 6 steps): 31 s on 4 vCPUs (Intel Xeon).", "r²SCAN single point with band energies, 3 runs (8 atoms, 72 k-points): from 8 s (bands at 17 k-points) to 10 s (bands at 22 k-points) on 4 vCPUs, summing to 28 s.", "r²SCAN+SOC single point with band energies (8 atoms, 75 k-points, bands at 8 k-points): 15 s on 4 vCPUs (Intel Xeon).", "Together these used 7.6 vCPU-minutes."]}}